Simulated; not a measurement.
{"formula": "La2YAu2Zn2Si4", "space_group": "Immm", "property": "orbital make-up of the electronic states", "method": {"name": "r²SCAN, with Löwdin's projections of the states", "program": "our DFT code", "known_error": "In our tests on 61 crystals, our DFT code and VASP agreed within 0.05 eV on a centre and 1 point on a share nine times in ten, but another choice of orbitals often changes a share by 10 to 60% of itself, and typically moves a centre by 0.1 eV, or by 0.3 for an early metal's d and 0.7 for a metal's p."}, "notes": ["Our DFT code projects the states on free atoms' orbitals, made orthogonal by Löwdin's method, and our own script averages over energy, so counts and shares are approximate.", "A shell's centre is the mean energy of the middle 80% of its filled states, over all its element's atoms, and its marks are the means around their 10% and 90% points. Its count includes its share of the bonds, so a formally empty shell has one too.", "In our tests against measurement (in arXiv:1505.05245 and arXiv:2007.11150), r²SCAN put the d states of Zn and Cd 1.6 to 3.2 eV too high.", "Energies are from the Fermi level, and states are counted down to −12 eV, or −17 for La 5d, Y 4d, Zn 3d and Si 3p. A shell may have gaps between its marks, so its centre is a mean and needn't be a level. Weight in a distant band can pull a mark far out, and the centre too.", "Densities of states are of both spins, and are converged to about 5%, except beside narrow peaks and in dips. Those at the Fermi level are averaged over about 0.1 eV, so beside a steep edge they take in its tail.", "The rest of the states lies in shells that aren't named, such as most elements' outer s, or in no orbital, as between the atoms. Most metals' empty p shells aren't projected on, so their neighbours' counts and shares take in part of that weight.", "The d shells of La and Y are wide enough to take in part of the neighbours' states, so their weight in the filled states and at the Fermi level can be too high.", "The f shell of La is empty in the free atom, so its count is mixed in from other states, and its weight in the filled states and at the Fermi level depends much on the projection.", "These states are calculated without spin–orbit coupling, which would split Au 5d."], "values": {"filled_shells": {"La 5d": {"electrons_per_atom": 2.5, "centre_eV": -2.42, "lower_mark_eV": -7.5, "upper_mark_eV": -0.4}, "La 4f": {"electrons_per_atom": 0.2, "centre_eV": -2.04, "lower_mark_eV": -6.1, "upper_mark_eV": -0.2}, "Y 4d": {"electrons_per_atom": 2.1, "centre_eV": -2.13, "lower_mark_eV": -7.3, "upper_mark_eV": -0.3}, "Au 5d": {"electrons_per_atom": 9.6, "centre_eV": -5.37, "lower_mark_eV": -7.0, "upper_mark_eV": -3.3}, "Zn 3d": {"electrons_per_atom": 9.9, "centre_eV": -7.7, "lower_mark_eV": -8.0, "upper_mark_eV": -7.4}, "Si 3p": {"electrons_per_atom": 3.3, "centre_eV": -3.2, "lower_mark_eV": -6.9, "upper_mark_eV": -0.9}}, "states_at_the_fermi_level_per_eV_per_atom": 0.37, "mean_states_per_eV_per_atom_in_ranges_from_the_fermi_level": {"−1.5 to 0 eV": 0.51, "−0.3 to 0 eV": 0.37, "0 to 0.3 eV": 0.33, "0 to 1.5 eV": 0.32}, "shares_at_the_fermi_level_percent": {"La 5d": 32, "Y 4d": 23, "Si 3p": 20, "Au 5d": 5, "La 4f": 4, "Zn 3d": 1, "the rest": 15}, "states_at_the_fermi_level_per_eV_per_atom_of_its_element": {"La 5d": 0.66, "La 4f": 0.079, "Y 4d": 0.93, "Au 5d": 0.11, "Zn 3d": 0.017, "Si 3p": 0.21}}, "structure": {"cell": {"a": 4.236, "b": 4.299, "c": 24.69}, "sites": [["La", "4i", 0, 0, 0.1452], ["Y", "2b", 0, 0.5, 0.5], ["Au", "4j", 0.5, 0, 0.2506], ["Zn", "4i", 0, 0, 0.4067], ["Si", "4i", 0, 0, 0.3089], ["Si", "4j", 0.5, 0, 0.4529]], "relaxed_in": "r²SCAN", "starting_structure": "a calculated one from the Open Quantum Materials Database"}, "ground_state": {"method": "r²SCAN", "program": "our DFT code", "energy_above_hull_meV_per_atom": 79, "magnetic_order": "none"}, "notes_on_the_results": {"notes": ["Within 1.5 eV of the Fermi level the density of states, per eV and atom and averaged over about 0.1 eV, is highest (0.67) at −0.85 eV. It stays above half of that from −2.23 to +0.13 eV, which reaches beyond those 1.5 eV. Within 1.5 eV of the Fermi level it is lowest (0.19) at +0.95 eV."]}, "run_times": {"this_property": ["Our DFT code, r²SCAN single point with density of states (11 atoms, 9×9×9 k-mesh, 16×16×16 k-mesh for the density of states): 59 s on 16 vCPUs (AMD EPYC)."]}}